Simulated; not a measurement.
{"formula": "ZrPd3", "space_group": "P6_3/mmc", "property": "relaxed structure and ground state", "method": {"name": "r²SCANh", "program": "dft", "in_general": "The crystal is relaxed with density functional theory in a plane-wave PAW code, using r²SCANh, a hybrid of r²SCAN with a tenth of exact exchange, with spin. DFT starts from a learned potential's guess (PET-MAD or PET-OMat) where that lies near the starting structure, and from the starting structure too where the guess goes far. A few collinear magnetic orders are tried wherever a moment survives, and the relaxation keeps the starting symmetry unless such an order lowers it. All this is at 0 K, for perfectly ordered crystals, without zero-point energy, spin–orbit coupling, a Hubbard U or long-range dispersion forces. Here r²SCAN relaxes each crystal first and searches its magnetic orders. r²SCANh then relaxes it again on a coarser k-mesh, and its energy is corrected to the usual mesh by the change that r²SCAN shows between the two. That leaves an error of about 2 meV per atom in an insulator, and up to 20 in a metal. Where both functionals give a crystal no moments and a gap of over 0.15 eV, and r²SCAN shows that the coarser mesh displaces its structure, that is corrected in the same way."}, "notes": ["r²SCANh began from r²SCAN's result, and ran on a coarser k-mesh. Its energy is corrected to the usual mesh by the change that r²SCAN shows between the two, which in a metal leaves it uncertain by 5 to 20 meV per atom."], "structure": {"cell": {"a": 5.632, "c": 9.254}, "sites": [["Zr", "2a", 0, 0, 0], ["Zr", "2c", "1/3", "2/3", 0.25], ["Pd", "6g", 0.5, 0, 0], ["Pd", "6h", 0.8303, 0.6606, 0.25]], "relaxed_in": "r²SCANh", "starting_structure": "a measured one from the Crystallography Open Database", "before_relaxation": {"space_group": "P6_3/mmc", "cell": {"a": 5.612, "c": 9.235}, "sites": [["Zr", "2a", 0, 0, 0], ["Zr", "2c", "1/3", "2/3", 0.25], ["Pd", "6g", 0.5, 0, 0], ["Pd", "6h", 0.833, 0.666, 0.25]]}}, "values": {"volume_Å3_per_atom": 15.89, "density_g_per_cm3": 10.73, "formation_energy_eV_per_atom": -0.912, "band_gap_eV": 0.0, "magnetic_order": "none"}, "measured": ["Measured at an unlisted temperature: a = 5.612 Å and c = 9.235 Å (Transactions of the Metallurgical Society of AIME 215, 976, 1959; COD 1523504). The relaxed volume is 0.9% larger. In the measured cell, the relaxed fractional coordinates put every atom within 0.03 Å of its measured place."], "notes_on_the_results": {"notes": ["Relaxed ZrPd₃: space group P6_3/mmc, 16 atoms in the primitive cell, 15.89 Å³ per atom, 10.73 g/cm³", "Neighbours: Zr1 has 12 Pd (6 at 2.82 and 6 at 2.84 Å) [cuboctahedron]. Zr2 has 12 Pd (6 at 2.82 and 6 at 2.83 Å) [anticuboctahedron]. Pd1 has 4 Zr (2 at 2.82 and 2 at 2.83 Å) and 8 Pd at 2.82 Å [cuboctahedron]. Pd2 has 8 Pd (2 at 2.77, 4 at 2.82 and 2 at 2.87 Å) and 4 Zr (2 at 2.82 and 2 at 2.84 Å) [anticuboctahedron]. The shortest Zr–Zr distance is 3.99 Å.", "Formation energy: −0.912 eV per atom, from ω-Zr (space group P6/mmm; r²SCANh puts this form 13 meV per atom lower than hcp Zr) and fcc Pd (space group Fm-3m, ferromagnetic in the lowest state that our search found in r²SCANh, unlike the real metal).", "Magnetism: no moments. No lower state with moments came from a search in r²SCAN, or from a start with high spins in r²SCANh.", "r²SCAN had relaxed the crystal to 16.00 Å³ per atom.", "Band gap (r²SCANh): none, so it is a metal."]}, "run_times": {"this_calculation": ["r²SCAN single point, 7 runs (16 atoms): from 8 s (75 k-points) to 27 s (486 k-points) on 4 vCPUs (AMD EPYC), summing to 2.2 min.", "r²SCAN relaxation (16 atoms, 196 k-points, 5 steps): 11 s on 16 vCPUs (AMD EPYC).", "r²SCANh single point (16 atoms, 75 k-points): 76 s on 16 vCPUs (AMD EPYC).", "r²SCANh single point, 2 runs (16 atoms, 75 k-points, spin-polarised): 59 to 60 s each on 32 vCPUs (AMD EPYC).", "r²SCANh relaxation (16 atoms, 75 k-points, 4 steps): 3.5 min on 16 vCPUs (AMD EPYC).", "Together these used 2.5 vCPU-hours."]}}